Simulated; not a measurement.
{"formula": "SrIr2In8", "space_group": "Pbam", "property": "Bader charges", "method": {"name": "r²SCAN, with Bader's analysis of the density", "program": "our DFT code", "known_error": "In our tests on over 100 crystals, our DFT code's and VASP's mean charges of an element differed by 0.01 e in the median, and by about 0.3 e at most, in perchlorates, where our DFT code's match a calculation with all the electrons."}, "notes": ["Sites are numbered by element in the order of the structure's list, and are given only where an element's atoms differ by 0.05 e or more.", "A Bader charge is not an oxidation state: in a salt it's usually smaller, and in an alloy it also counts how the atoms share the space.", "Our own script averages the atoms' charges, and gives any maximum of the density on a bond between two like atoms of a non-metal or metalloid to those atoms.", "Electrons between the atoms, as in an electride, count as an atom's unless the density has a maximum there.", "The values leave out spin–orbit coupling."], "structure": {"cell": {"a": 13.941, "b": 16.238, "c": 4.429}, "sites": [["Sr", "4g", 0.1569, 0.1808, 0], ["Ir", "4g", 0.0344, 0.5964, 0], ["Ir", "4g", 0.1542, 0.9039, 0], ["In", "2a", 0, 0, 0], ["In", "2d", 0, 0.5, 0.5], ["In", "4g", 0.1015, 0.747, 0], ["In", "4g", 0.1594, 0.4564, 0], ["In", "4h", 0.0209, 0.8665, 0.5], ["In", "4h", 0.0504, 0.3168, 0.5], ["In", "4h", 0.1666, 0.6219, 0.5], ["In", "4h", 0.1698, 0.0112, 0.5], ["In", "4h", 0.2401, 0.8232, 0.5]], "relaxed_in": "r²SCAN", "starting_structure": "a calculated one from the Materials Project"}, "values": {"mean_charges_e": {"Sr": 1.35, "Ir": -1.31, "In": 0.16}, "charges_of_unlike_sites_e": {"Ir1": -1.29, "Ir2": -1.34, "In1": 0.26, "In2": 0.53, "In3": 0.27, "In4": 0.52, "In5": -0.09, "In6": 0.04, "In7": -0.04, "In8": 0.11, "In9": 0.08}, "mean_basin_volumes_Å3": {"Sr": 20.3, "Ir": 23.7, "In": 22.9}}, "ground_state": {"method": "r²SCAN", "program": "our DFT code", "energy_above_hull_meV_per_atom": 0, "magnetic_order": "none"}, "run_times": {"this_property": ["Our DFT code, r²SCAN single point with Bader charges (44 atoms, 108 k-points): 1.8 min on 16 vCPUs (AMD EPYC)."]}}